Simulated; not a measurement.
{"defect": "C in place of Si (an antisite)", "passivant": "F", "place": "3.2 Å into the 4H-SiC from interface 1, the Si face, (0001), of 4H-SiC under nitrided SiO₂", "stack": "nitrided SiO₂ on the polar faces of 4H-SiC", "series": ["F beside C on the Si site of 4H-SiC in a stack of nitrided SiO₂ on the polar faces of 4H-SiC, by its depth at interface 1, the Si face, (0001), of 4H-SiC under nitrided SiO₂"], "model": "The clean cell has 283 atoms and is 11.1 × 11.1 Å in the plane. It repeats 15 Å of 4H-SiC and 12 Å of amorphous SiO₂, with no vacuum. In the plane the 4H-SiC has r²SCAN's lattice constant (a = 3.078 Å). The film is one small, fully bonded network of about 2.3 g/cm³, which stands in for the glass. It has five N atoms near interface 1, but its band edges and permittivity are taken as the pure oxide's. Interface 1 has six Si–O and five Si–N bonds to the film, with one C adatom on three Si. Interface 2 has three C–Si and three C–O bonds to the film, with eight threefold N atoms in place of C. The cell is one of 48 networks that were annealed by switching bonds under a model of springs, with three H atoms on chosen sorts of site. The learned potential PET-MAD relaxed the lowest, and r²SCAN chose among eight for a low energy, a clean gap, a small field in the channel and a usual density. The cell was aged until 47 anneals and pushes with PET-MAD proposed nothing that r²SCAN put 0.01 eV lower. r²SCAN then relaxed its atoms and its period. A real interface has many local structures, and this is only one.", "method": "Plane-wave PAW DFT in our DFT code, with waves that fade out about a cutoff of 510 eV and end at 561, the one k-point (¼, ¼, ¼) and 0.01 eV of Gaussian smearing. The meta-GGA r²SCAN and the screened hybrid HSE06 each relaxed all the atoms, at a fixed lattice. The learned potential PET-MAD, which knows no charge, relaxed 50 starts of the bare defect and 82 with the passivant, and proposed their forms. Rough neutral single points, and then the relaxed states' orbitals, suggested which charges could be stable with the Fermi level between about -0.2 and 3.4 eV on HSE06's scale below. No charge past ±4 was tried, nor past ±2 in a cell that differs from the clean one only by an O atom or an added H. r²SCAN relaxed the likeliest forms, and any that were built by rule, with the charge +2, +1, 0, −1 or −2 when bare and +3, +2, +1, 0, −1, −2 or −3 with the passivant. In each charge that the bare defect or the passivated one held, it also relaxed any new form among the lowest two that another learned potential found from those forms and 32 or more distortions. For the bare and the passivated defect that search had two rounds, whose starts and forms are counted together, repeats included. The second had more and other distortions, and handed up to twice as many forms to r²SCAN. HSE06 relaxed the lowest of them, and further starts. Each charge's lowest state was then solved again with a free spin and a search for lower electronic states. A charge counts only if it stays at the defect, and its periodic images are removed by this study's own solution of Komsa and Pasquarello's model for layered dielectrics. The single points are only of the charges that HSE06 holds. So small a cell can't show a shallow level. A layer's band edges are calculated apart, in the same functional on a k-mesh, and lined up by the potential at its inner atoms. They are the bulk material's, and lack a thin layer's confinement, though a monolayer's are those of the lone sheet. A crystal's have r²SCAN's shift from spin–orbit coupling, which nothing else has, and a glass's lie in the tails of its bands. No energy has vibrations or temperature.", "known_errors": "Against 10 measured activation energies of H₂'s reaction with dangling bonds and of the H's loss, with zero-point terms, HSE06 was 0.35 eV off on average (16% of their size). That missed our marks, but beat predicting no change between like cases. The others' mean misses were: HISS 0.36 eV (17%), r²SCAN 0.39 eV (18%). At the Si and Ge of a channel, its barriers counted from H₂ in the gas were on average 0.33 eV too low (21%), and its energies to free an H atom 0.48 eV too high (18%). Some of the measured barriers count from H₂ dissolved in the oxide, which could move that first error by 0.1 eV (6%) either way. Those are all in Si, SiGe, SiC or SiO₂, and no other material's, passivant's or step's energy was checked. r²SCAN's anharmonic X–H stretches were on average 2.6% from 12 measured ones, some of them on free surfaces. That failed our check, as it did no better between like cases than predicting no change. Against 10 measured levels of dangling bonds at Si and SiC under SiO₂, HSE06 was 0.58 eV off on average (28% of the gap). That failed our check, as it did no better between like cases than predicting no change. On Si its +1/0 levels were on average 0.31 eV too low (28%), and its 0/−1 levels 0.13 eV too high (12%). On SiC those of a C adatom over a second-layer C, which may not be the measured centre, were 2.01 eV too high (62%). On the hollow site, which was tried afterwards, its +1/0 level was 0.43 eV too low (13%), and its 0/−1 level 0.92 eV too high (28%). Against 46 measured levels of main-group defects in bulk crystals, placed in the middle of such stacks' channels, HSE06 gave a value for 43, and was 0.13 eV off on average (7% of the gap). That missed our marks, but beat predicting no change between like cases. Against 24 measured levels of transition metals placed likewise, HSE06 was 0.18 eV off on average (13% of the gap). That passed our check. Against 9 measured levels in insulators, which are less surely assigned, HSE06 gave a value for 7, and was 0.54 eV off on average (8% of the insulator's calculated gap), mostly too low. That missed our marks, but beat predicting no change between like cases. Against 36 measured valence offsets at insulators, HSE06 was 0.73 eV off on average (36% of their size), mostly too low. That missed our marks, but beat predicting no change between like cases. HSE06's isotropic hyperfine couplings were a median of 22% from 9 measured ones. That missed our marks, but beat predicting no change between like cases. A 4×4 k-mesh moved r²SCAN's formation energies of seven defects by up to 0.03 eV (about 1%) in a stack on Si that is 12 Å wide, and a Si vacancy's by 0.18 eV (about 5%) in one of 11 Å. The search for forms had one round unless the method says two, and it can miss a lower one, above all in a glass. After one round, a harder search put some charge over 0.1 eV lower in r²SCAN in 18 of 70 random defects, by 0.55 eV on average (19% of those formation energies) and up to 1.3. After two, a third round did so in 8 of 50 others, by 0.47 eV on average (23% of those formation energies) and up to 1.0. A state with fewer than two unpaired electrons had our DFT code's light search for lower electronic states, and its standard one lowered none of 180 such states. In 139 defects, VASP's r²SCAN levels on the same structures differed by 0.02 eV on average (0.8% of the first layer's HSE06 gap). In 73 cases drawn at random, a wider search from another seed found a passivated form over 0.1 eV lower in r²SCAN for 21, by up to 3.44 eV (74% of its binding energy). In 69 cases, VASP's r²SCAN binding energy on the same structures differed by 0.03 eV on average (0.5%).", "notes": ["In HSE06's charge +1 the passivant isn't bonded to C284, as it is in the rest. A level between the two sorts moves the passivant, which may have a barrier.", "The lone interstitial: In HSE06's charge +1 it brings the new bonds Si81–F284 and C96–F284. In HSE06's charge −1 it brings the new bonds Si106–F284, Si109–F284 and Si116–F284.", "The interstitial F that some binding energies count from isn't at the named place in every charge. In HSE06 its charge −1 lies 5.1 Å into the 4H-SiC."], "conventions": "Edges, levels and orbitals count from each functional's own valence edge of 4H-SiC, where that layer comes nearest to the bare defect, though a lone interstitial inside that layer counts from the edge at its own place. A built-in field makes that edge vary with depth, which moves any energy that changes the charge. A binding energy is what it takes to remove the passivant, and a reaction energy is negative where passivation gives energy off. An energy at an edge or at mid-gap has the Fermi level there in 4H-SiC, and each defect in its lowest held charge. Atoms keep their numbers in the clean stack, added ones follow those, and z runs across the layers. Each near atom is at its periodic image nearest the defect, so a bond may cross the cell's edge. An IAO charge is an atom's charge in our DFT code's intrinsic atomic orbitals.", "band_edges_eV": {"HSE06": {"4H-SiC": {"valence": 0.0, "conduction": 3.13}, "amorphous SiO₂": {"valence": -2.52, "conduction": 4.95}}, "HISS": {"4H-SiC": {"valence": 0.0, "conduction": 3.67}, "amorphous SiO₂": {"valence": -2.9, "conduction": 5.64}}, "TASK": {"4H-SiC": {"valence": 0.0, "conduction": 2.96}, "amorphous SiO₂": {"valence": -2.35, "conduction": 6.15}}, "r²SCAN": {"4H-SiC": {"valence": 0.0, "conduction": 2.6}, "amorphous SiO₂": {"valence": -2.09, "conduction": 4.27}}, "G₀W₀ from HSE06, in the bulk crystal, on HSE06's scale, with no like correction to the defect's levels": {"known_error": "G₀W₀'s edges aren't shown to be better than the hybrids'. It has no vertex terms or vibrations, its gap of Si is 1.41 eV, or 26% over the 1.12 measured at room temperature, and a start from r²SCAN made seven crystals' gaps 6 to 15% narrower.", "4H-SiC": {"valence": -0.68, "conduction": 3.01}}}, "binding_energy_eV": {"against a free F atom": {"with both in charge +1": {"HSE06": 2.06, "HISS": 2.05, "r²SCAN": 2.13}, "with both in charge 0": {"HSE06": 1.62, "HISS": 1.77, "r²SCAN": 1.97}, "with both in charge −1": {"HSE06": 1.91, "HISS": 1.82, "r²SCAN": 2.05}, "at the valence edge": {"HSE06": 2.06, "HISS": 2.05, "r²SCAN": 2.13}, "at mid-gap": {"HSE06": 1.62, "HISS": 1.77, "r²SCAN": 1.97}, "at the conduction edge": {"HSE06": 1.91, "HISS": 1.82, "r²SCAN": 2.05}}, "against interstitial F, as found at one place 7.3 Å into the 4H-SiC": {"at the valence edge, where HSE06 gives that the charge +1": {"HSE06": 1.9, "r²SCAN": 2.14}, "at mid-gap, where HSE06 gives that the charge −1": {"HSE06": 1.97, "r²SCAN": 1.94}, "at the conduction edge, where HSE06 gives that the charge −1": {"HSE06": 0.68, "r²SCAN": 0.71}}}, "reaction_energy_at_mid-gap_eV": {"exchanging atoms with F₂ molecules": {"HSE06": -0.85, "HISS": -1.13, "r²SCAN": -1.12}, "from HF, giving off 1/2 H₂": {"HSE06": 2.06, "HISS": 1.92, "r²SCAN": 1.7}}, "effect on the gap of 4H-SiC": {"bare, it has a deep level in the gap; with the passivant, it has a deep level in the gap": ["HSE06", "HISS", "TASK", "r²SCAN"]}, "lowest_held_charges_as_the_Fermi_level_rises_through_that_gap": {"bare": {"HSE06": ["+1", "0", "−1"], "HISS": ["+1", "0", "−1"], "TASK": ["+1", "0", "−1"], "r²SCAN": ["+1", "0", "−1"]}, "passivated": {"HSE06": ["+1", "0", "−1"], "HISS": ["+1", "0", "−1"], "TASK": ["+1", "0", "−1"], "r²SCAN": ["+1", "0", "−1"]}}, "charge_transition_levels_eV": {"bare": {"+1/0": {"HSE06": 0.51, "HISS": 0.85, "TASK": 0.34, "r²SCAN": 0.33}, "0/−1": {"HSE06": 2.74, "HISS": 3.03, "TASK": 2.21, "r²SCAN": 2.13}}, "passivated": {"+1/0": {"HSE06": 0.94, "HISS": 1.13, "TASK": 0.54, "r²SCAN": 0.49}, "0/−1": {"HSE06": 2.45, "HISS": 2.98, "TASK": 2.09, "r²SCAN": 2.06}}}, "agreement_of_the_functionals": {"spread_of_the_binding_energy_at_mid-gap": "0.35 eV, or 22% of HSE06's binding energy", "all_give_the_reaction_with_the_elements_one_sign": true}, "bare_at_mid-gap_in_HSE06": [{"charge": "0", "net_spin_moment_mu_B": 0, "atoms": [{"atom": "C284", "bonds_angstrom": {"C131": 1.647, "C121": 1.653, "C122": 1.66, "C151": 1.809}, "bond_angles_degrees": [108.3, 109.1, 109.2, 109.4, 109.6, 111.2], "iao_charge": 0.1}], "new_bonds_angstrom": {"C121–C284": 1.65, "C122–C284": 1.66, "C131–C284": 1.65, "C151–C284": 1.81}, "largest_move_of_a_host_atom_angstrom": {"within 5 Å": 0.25, "beyond": 0.09}, "included_correction_for_periodic_images_eV": 0.0}], "passivated_in_HSE06": [{"charge": "+1", "net_spin_moment_mu_B": 0, "atoms": [{"atom": "C284", "bonds_angstrom": {"C122": 1.512, "C131": 1.537, "C121": 1.542}, "bond_angles_degrees": [119.1, 119.1, 120.1], "iao_charge": 0.29}, {"atom": "F285", "bonds_angstrom": {"C151": 1.481}, "iao_charge": -0.31}], "new_bonds_angstrom": {"C121–C284": 1.54, "C122–C284": 1.51, "C131–C284": 1.54, "C151–F285": 1.48}, "largest_move_of_a_host_atom_angstrom": {"within 5 Å": 0.7, "beyond": 0.23}, "localised_orbitals": [{"eV": 2.32, "spin": "both", "filling": 0.0, "share_on_the_near_atoms": 0.74, "largest_shares": {"C284": 0.33, "C151": 0.08}}], "included_correction_for_periodic_images_eV": 0.09}, {"charge": "0", "net_spin_moment_mu_B": 1, "atoms": [{"atom": "C284", "bonds_angstrom": {"F285": 1.385, "C122": 1.598, "C131": 1.599, "C121": 1.603}, "bond_angles_degrees": [100.1, 101.8, 102.6, 115.5, 116.3, 116.5], "iao_charge": 0.33}, {"atom": "F285", "bonds_angstrom": {"C284": 1.385}, "iao_charge": -0.31}, {"atom": "C151", "bonds_angstrom": {"Si167": 1.867, "Si166": 1.87, "Si172": 1.872}, "bond_angles_degrees": [113.9, 114.1, 124.5], "iao_charge": -0.79, "iao_charge_in_the_clean_stack": -1.03}], "new_bonds_angstrom": {"C121–C284": 1.6, "C122–C284": 1.6, "C131–C284": 1.6, "C284–F285": 1.39}, "largest_move_of_a_host_atom_angstrom": {"within 5 Å": 1.04, "beyond": 0.27}, "hirshfeld_spins": {"C151": 0.63}, "hyperfine_couplings_MHz": [{"atom": "F285", "isotope": "F-19", "isotropic": 1186.4, "principal_values": [1148.5, 1149.2, 1261.6]}, {"atom": "C151", "isotope": "C-13", "isotropic": 132.8, "principal_values": [62.5, 63.0, 273.1]}, {"atom": "Si167", "isotope": "Si-29", "isotropic": 29.1, "principal_values": [24.7, 30.3, 32.1]}, {"atom": "Si166", "isotope": "Si-29", "isotropic": 21.2, "principal_values": [16.4, 21.5, 25.5]}], "localised_orbitals": [{"eV": 3.0, "spin": "down", "filling": 0.0, "share_on_the_near_atoms": 0.77, "largest_shares": {"C151": 0.48}}], "included_correction_for_periodic_images_eV": 0.0, "near_atoms_angstrom": {"F285": [0.01, 0.01, 0.69], "C284": [-0.01, -0.01, -0.69], "C131": [1.11, -1.11, -0.98], "C121": [-1.53, -0.43, -0.99], "C122": [0.39, 1.49, -1.07], "C151": [-0.09, 0.1, 2.79], "Si147": [2.88, -0.7, -0.24], "Si139": [2.05, 2.15, -0.24], "Si150": [-2.09, -2.15, -0.26], "Si144": [-2.91, 0.76, -0.3], "Si137": [-0.87, 2.86, -0.56], "Si166": [-1.27, 1.5, 2.39], "Si167": [1.71, 0.53, 2.54], "Si172": [-0.48, -1.71, 2.55], "C152": [-0.85, 2.86, 1.17], "Si116": [1.24, -1.23, -2.86], "Si106": [-1.72, -0.49, -2.87], "Si107": [0.42, 1.69, -2.91], "C91": [-0.02, -0.02, -3.54]}}, {"charge": "−1", "net_spin_moment_mu_B": 0, "atoms": [{"atom": "C284", "bonds_angstrom": {"F285": 1.361, "C131": 1.602, "C122": 1.602, "C121": 1.607}, "bond_angles_degrees": [100.1, 101.6, 102.4, 115.7, 116.4, 116.6], "iao_charge": 0.33}, {"atom": "F285", "bonds_angstrom": {"C284": 1.361}, "iao_charge": -0.3}], "new_bonds_angstrom": {"C121–C284": 1.61, "C122–C284": 1.6, "C131–C284": 1.6, "C284–F285": 1.36}, "largest_move_of_a_host_atom_angstrom": {"within 5 Å": 1.15, "beyond": 0.32}, "localised_orbitals": [{"eV": 2.0, "spin": "both", "filling": 1.0, "share_on_the_near_atoms": 0.82, "largest_shares": {"C151": 0.57}}], "included_correction_for_periodic_images_eV": 0.04}], "higher_forms_with_the_passivant": {"charge +1": {"r²SCAN": [{"eV_higher": 1.87, "net_spin_moment_mu_B": 0, "new_bonds_angstrom": {"C121–C284": 1.5, "C121–F285": 1.47, "C122–C284": 1.57, "C131–C284": 1.49, "Si144–F285": 1.67}, "broken_bonds_angstrom": {"C121–Si144": 2.99}}, {"eV_higher": 1.95, "net_spin_moment_mu_B": 0, "new_bonds_angstrom": {"C121–C284": 1.55, "C122–F285": 1.49, "C131–C284": 1.56, "C151–C284": 1.74, "C284–F285": 1.58}}]}, "charge −1": {"r²SCAN": [{"eV_higher": 1.11, "net_spin_moment_mu_B": 0, "new_bonds_angstrom": {"C121–C284": 1.51, "C122–C284": 1.56, "C131–C284": 1.58, "Si139–F285": 1.88, "Si147–F285": 2.01, "Si167–F285": 1.85}}]}}, "charges_tried_and_not_held_with_the_passivant": {"r²SCAN": {"+3": "a hole lay in the stack's own filled states, wholly or in part"}}, "run_times": ["r²SCAN relaxation in our DFT code, 24 runs (283 to 284 atoms): 42 to 916 s each on 16 vCPUs (AMD EPYC, Intel Xeon).", "search of the defect's forms with the learned potential PET-MAD, 6 runs (283 to 284 atoms): 483 to 831 s each on 16 vCPUs (AMD EPYC, Intel Xeon).", "r²SCAN single point with a search for lower states in our DFT code, 9 runs (283 to 284 atoms): 96 to 910 s each on 16 vCPUs (AMD EPYC, Intel Xeon).", "r²SCAN rough single points on the proposed forms in our DFT code, 13 runs (283 to 284 atoms): 20 to 287 s each on 16 vCPUs (AMD EPYC, AMD EPYC 9755, Intel Xeon).", "relaxations with a learned potential, and not DFT, 20 runs (283 to 284 atoms): 6 to 15 s each on one shared H100.", "r²SCAN relaxation in our DFT code, 45 runs (283 to 284 atoms): 10 to 27 s each on one H100.", "r²SCAN single point with a search for lower states in our DFT code, 5 runs (283 to 284 atoms): 11 to 21 s each on one H100.", "HSE06 relaxation in our DFT code, 5 runs (283 to 284 atoms): 272 to 1,111 s each on 16 vCPUs (AMD EPYC, Intel Xeon).", "HSE06 single point with a search for lower states in our DFT code, 10 runs (283 to 284 atoms): 31 to 42 s each on one H100.", "HSE06 relaxation in our DFT code, 10 runs (283 to 284 atoms): 14 to 36 s each on one H100.", "HISS single point with a search for lower states in our DFT code, 6 runs (283 to 284 atoms): 47 to 97 s each on one H100.", "HISS single point with a search for lower states in our DFT code (283 atoms): 56 s on one H200.", "TASK single point with a search for lower states in our DFT code, 6 runs (283 to 284 atoms): 11 to 17 s each on one H100.", "TASK single point with a search for lower states in our DFT code (283 atoms): 86 s on 16 vCPUs (AMD EPYC)."]}